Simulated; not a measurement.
{"formula": "CeCo5P3", "space_group": "Pnma", "property": "electric field gradients and quadrupole couplings", "method": {"name": "r²SCAN", "program": "dft", "known_error": "In our tests on 74 crystals, none a known magnet or with a U, 83 quadrupole couplings lay typically 10% from the measured ones, but small ones can be far off, and in four salts with nearly degenerate d orbitals Fe's Mössbauer splittings were mostly 1.6 to 3 times too large."}, "notes": ["The gradients are for atoms at rest. Vzz is the tensor's principal value of largest size. A coupling is the size of eQVzz/h, for the isotope's tabulated quadrupole moment Q (Stone, IAEA, INDC(NDS)-0833, 2021). A site's number counts its element's sites in the structure's order.", "Spin–orbit coupling is left out, which can move the gradients at and beside Ce. In our tests it moved some heavy elements' by next to nothing, and Bi's in Bi₂Se₃ by over half.", "The gradients are those of the magnetic state, whose order, uneven filling of the orbitals or slight distortion can give a site a gradient or an asymmetry that the structure's symmetry forbids. Where it makes a site's atoms differ, the largest is given. An NQR line leaves out the hyperfine field of that order, which would split it.", "The remaining notes are on the crystal's structure and ground state.", "r²SCAN leaves the 4f electron of trivalent Ce at the Fermi level, which can make an insulator a metal. A partly filled 4f shell has several states in r²SCAN, and a calculation can end in one that is up to 0.1 eV per atom above the lowest.", "r²SCAN's large moments can open a gap in a chalcogenide or pnictide of Fe, Co or Ni that is really a metal, as FeSe is, though a real gap may also be over twice as wide.", "r²SCAN can choose the wrong magnetic order, or give one to a crystal that really has none."], "caution": "Some of these results are doubtful; see the notes after them.", "structure": {"cell": {"a": 11.687, "b": 3.707, "c": 10.293}, "sites": [["Ce", "4c", 0.2009, 0.25, 0.0825], ["Co", "4c", 0.1744, 0.25, 0.7793], ["Co", "4c", 0.1976, 0.25, 0.3844], ["Co", "4c", 0.4328, 0.25, 0.9684], ["Co", "4c", 0.4867, 0.25, 0.5928], ["Co", "4c", 0.4919, 0.25, 0.2099], ["P", "4c", 0.1117, 0.25, 0.5813], ["P", "4c", 0.3657, 0.25, 0.7768], ["P", "4c", 0.3937, 0.25, 0.3935]], "relaxed_in": "r²SCAN", "starting_structure": "a calculated one from the Materials Project"}, "values": {"sites": {"Ce": {"Vzz_1e21_V_per_m2": null}, "Co1": {"Vzz_1e21_V_per_m2": -1.69, "asymmetry": 0.64, "Vzz_axis": "along c", "isotope": "59Co", "quadrupole_coupling_size_MHz": 17.2, "highest_NQR_line_MHz": 3.52}, "Co2": {"Vzz_1e21_V_per_m2": -1.02, "asymmetry": 0.13, "Vzz_axis": "at 51° to its shortest bond (to P)", "isotope": "59Co", "quadrupole_coupling_size_MHz": 10.3, "highest_NQR_line_MHz": 2.21}, "Co3": {"Vzz_1e21_V_per_m2": 2.79, "asymmetry": 0.4, "Vzz_axis": "along b", "isotope": "59Co", "quadrupole_coupling_size_MHz": 28.4, "highest_NQR_line_MHz": 5.98}, "Co4": {"Vzz_1e21_V_per_m2": -2.29, "asymmetry": 0.85, "Vzz_axis": "at 55° to its shortest bond (to P)", "isotope": "59Co", "quadrupole_coupling_size_MHz": 23.2, "highest_NQR_line_MHz": 4.59}, "Co5": {"Vzz_1e21_V_per_m2": -2.78, "asymmetry": 0.84, "Vzz_axis": "at 25° to its shortest bond (to P)", "isotope": "59Co", "quadrupole_coupling_size_MHz": 28.2, "highest_NQR_line_MHz": 5.59}, "P1": {"Vzz_1e21_V_per_m2": -3.14, "asymmetry": 0.19}, "P2": {"Vzz_1e21_V_per_m2": -2.93, "asymmetry": 0.23}, "P3": {"Vzz_1e21_V_per_m2": 1.08, "asymmetry": 0.55}}}, "ground_state": {"method": "r²SCAN", "program": "dft", "energy_above_hull_meV_per_atom": 0, "magnetic_order": "antiferromagnetic"}, "notes_on_the_results": {"notes": ["In 10²¹ V/m², Vzz comes out as +4.36 (asymmetry 0.25) at Ce. That isn't given as a value, since the f shell may be partly filled, and this calculation can't be relied on for which of its orbitals are filled.", "By Löwdin's projections, Co3's d orbitals hold 8.02 electrons, and dxy + dx²−y² − (dxz + dyz)/2 − dz² is +0.08, with z along the axis of Vzz; Co4's d orbitals hold 7.94 electrons, and dxy + dx²−y² − (dxz + dyz)/2 − dz² is −0.04, with z along the axis of Vzz; Co5's d orbitals hold 7.86 electrons, and dxy + dx²−y² − (dxz + dyz)/2 − dz² is −0.02, with z along the axis of Vzz. These counts move charge from anions to cations, so they compare only between sites with like neighbours, and to about 0.03 electron. A positive imbalance makes Vzz more positive, but uneven p orbitals, which aren't counted, often outweigh it.", "Where the asymmetry is near 1, Vzz's sign and axis say little."]}, "run_times": {"this_property": ["r²SCAN single point with electric field gradients, 2 runs (36 atoms, spin-polarised): 11 min (126 k-points) and 14 min (240 k-points) on 16 vCPUs.", "r²SCAN single point (36 atoms, 216 k-points, spin-polarised): 16 min on 16 vCPUs (Intel Xeon).", "Together these used 11 vCPU-hours."]}}